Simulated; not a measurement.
{"molecule": "MnCp(NH2)", "what": "How amido(cyclopentadienyl)manganese ionises, takes up an electron and breaks into ions, in the gas", "formula": "C5H7MnN", "ligands": {"Cp": "cyclopentadienyl", "NH2": "amido"}, "about": "Each species is calculated as one molecule in vacuum, in its lowest form found. Molecules are chosen to fill series, and some have never been made.", "series": ["The ions of MCp(NH2), in the gas", "The ions of MnCpX, in the gas", "Ions by the loss of Cp from MCp(NH2), in the gas", "Ions by the loss of Cp from MnCpX, in the gas", "Ions by the loss of NH2 from MCp(NH2), in the gas", "Ions by the loss of X from MnCpX, in the gas"], "method": {"program": "PySCF 2.15.1, with density fitting. Our own code converges most of its orbitals, by direct minimisation, moves the atoms, and does some of its sums in a faster order.", "structures": "Relaxed in ωB97X-D3(BJ) and def2-TZVP (def2-SVP on C and H past 12 atoms), with core potentials beyond Kr, and with diffuse s and p functions for an anion. Differences of its forces gave the harmonic vibrations. Hirshfeld's charges and spins rest on spherical, spin-restricted Hartree–Fock atoms in their ground configurations, with fractional fillings.", "search": "A neutral's shapes, conformers and spins were searched with the learned potential OrbMol-v2, and then with DFT. Each ion was relaxed in its likely spins, first in def2-SVP, from the neutral's structure, from forms that the potential proposed and, with up to 8 atoms, from stretched and bent ones. It's the lowest form that any start reached, even if its bonds changed. Other isomers weren't searched for, and may lie lower.", "energies": "Differences of single points on those structures, with all electrons and scalar relativity (X2C), in x2c-TZVPPall with diffuse s, p and d functions (on H, x2c-TZVPall with a diffuse s). Each electronic state is the lowest found in ωB97X-D3(BJ), and the other methods start from it. Open shells are unrestricted, and so is a singlet where that was found to lower it. The main method is ωB97M-V, whose VV10 term is added after convergence, and B2GP-PLYP is a double hybrid. Each species has the spin that is lowest in ωB97M-V, unless all three other functionals put another lower. PBE0, and r²SCAN more so, tend to spread a hole or an extra electron too widely, which makes such ions too stable. An anion counts only if it holds its electron, in ωB97M-V and at its own structure, since the energy of one that doesn't depends on the basis.", "CCSD(T)": "On BHandHLYP's determinant of the same state, in x2c-QZVPPall with diffuse s to f functions (on H, x2c-TZVPPall with diffuse s and p). The empty orbitals are cut to the natural ones with fillings over about 10⁻⁴, and MP2 adds the rest. The valence is correlated, with the outer core of groups 1 to 12 and the filled d shell of groups 13 and 14. It isn't extrapolated to a complete basis.", "shared_terms": "Every method's value includes the same spin–orbit shift, from two-component X2C with Boettger's screening, in a split-valence basis, with 30% exact and 70% non-collinear Slater exchange, whose spin part is scaled where a transition metal's spin would otherwise change. In tests that scaling itself lowered a state by up to 0.14 eV (2% of an ionisation energy), and which states had it isn't recorded. The shift can also miss much of a degenerate level's lowering, which matters most in small radicals of heavy metals. Adiabatic values and thresholds are for 0 K, with the same unscaled zero-point energies. Vertical ones have none. An affinity is positive where the anion lies below the neutral.", "neutrals_whose_search_was_refined_in_PBE0-D3(BJ)_in_dft": ["MnCp(NH2)", "Cp", "MnCp", "NH2"]}, "checks_against_measurements": ["On 24 measured vertical ionisation energies of transition metals' compounds (d⁰ and d¹⁰ halides and oxides, metallocenes and two carbonyls), ωB97M-V is off by a mean of 0.22 eV (2.3%), which passes the limit of 5% that was set beforehand, as do its trends. It had no case like this one, so this counts as unchecked.", "On 23 measured adiabatic ionisation energies of transition metals' compounds (small oxides, carbonyls, Cp compounds and three monofluorides), ωB97M-V is off by a mean of 0.22 eV (2.9%), which passes the limit of 5% that was set beforehand, as do its trends. It had no case like this one, so this counts as unchecked.", "On 36 measured adiabatic electron affinities of transition metals' compounds (mostly oxides and carbonyls, with only two halides), ωB97M-V is off by a mean of 0.20 eV (9.8%), which passes the limit of 12% that was set beforehand, as do its trends. It had no case like this one, so this counts as unchecked.", "On 14 measured vertical detachment energies (two thirds of them of metal halides' closed-shell anions), ωB97M-V is off by a mean of 0.13 eV (2.7%), but that is too few to judge. It gave no value for 1 more. Its mean signed error is -2.0%, and its largest is 0.22 eV. Its differences between related molecules are 17% off, and 5 of the 5 that are clearly not zero have the right sign. The other methods' mean errors are PBE0-D3(BJ) 11.1% on 14, r²SCAN-D4 15.0% on 14, B2GP-PLYP-D3(BJ) 5.4% on 14, CCSD(T) 1.2% on 14.", "On 16 measured thresholds of dissociative ionisation (of halomethanes, three hydrides and three carbonyls), ωB97M-V is off by a mean of 0.25 eV (2.1%), which passes the limit of 3% that was set beforehand, as do its trends. It had no case like this one, so this counts as unchecked.", "Vertical affinities and the other thresholds have no check of their own."], "check_of_the_search": "120 of these molecules, of up to 25 atoms, were drawn at random and calculated again from other starts, with twice the search. Of 63 main-group ones, 59 kept their ionisation energies and adiabatic affinity within 0.05 eV (about 0.5% of an ionisation energy), and in 1 a value changed by over 0.2 eV or only one search found the ion. Of 57 with a transition metal, 54 kept their ionisation energies and adiabatic affinity within 0.05 eV (about 0.5% of an ionisation energy), and in none a value changed by over 0.2 eV or only one search found the ion.", "check_in_a_second_code": "Psi4 1.11 repeated ωB97M-V's single points for 56 small molecules drawn at random, from its own first guess and with no search for the electronic state. Of 99 adiabatic ionisation energies and affinities, 88 agree within 0.02 eV (about 0.2% of an ionisation energy, or 1% of an affinity), and 9 differ by over 0.1 eV. In 8 of those Psi4's total energies are the higher, as they would be if it stopped in a higher state. The median difference is 0.3 meV. ", "doubts": ["Some of these results are doubtful; see the notes after them."], "ionisation": {"vertical_ionisation_energy": {"eV": {"ωB97M-V": 7.47, "PBE0-D3(BJ)": 7.16, "r²SCAN-D4": 6.89, "B2GP-PLYP-D3(BJ)": 7.54, "CCSD(T)": 7.47}, "agreement": "They agree on its sign, and span 0.65 eV (9% of ωB97M-V's).", "of_which_eV": {"spin–orbit": 0.0}}, "adiabatic_ionisation_energy": {"eV": {"ωB97M-V": 7.3, "PBE0-D3(BJ)": 7.04, "r²SCAN-D4": 6.75, "B2GP-PLYP-D3(BJ)": 7.4, "CCSD(T)": 7.26}, "agreement": "They agree on its sign, and span 0.65 eV (9% of ωB97M-V's).", "of_which_eV": {"zero-point": 0.05, "spin–orbit": 0.0}}, "the_ion's_relaxation_from_the_neutral's_structure_in_ωB97M-V_eV": -0.22, "the_orbital_that_is_emptied_in_ωB97M-V": {"percent_on": {"N 2p": 46, "C 2p": 35, "Mn 3d": 18}, "rms_radius_Å": 2.2, "without_that_electron_it_is_a": "quintet"}}, "attachment": {"vertical_electron_affinity": {"eV": {"ωB97M-V": 0.06, "PBE0-D3(BJ)": 0.0, "r²SCAN-D4": 0.06, "B2GP-PLYP-D3(BJ)": -0.15, "CCSD(T)": 0.02}, "agreement": "They disagree on its sign, and span 0.21 eV (350% of ωB97M-V's).", "of_which_eV": {"spin–orbit": 0.0}}, "adiabatic_electron_affinity": {"eV": {"ωB97M-V": 0.25, "PBE0-D3(BJ)": 0.13, "r²SCAN-D4": 0.19, "B2GP-PLYP-D3(BJ)": 0.04, "CCSD(T)": 0.14}, "agreement": "They leave its sign open, as one is within 0.05 eV of zero, and span 0.21 eV (84% of ωB97M-V's).", "of_which_eV": {"zero-point": 0.05, "spin–orbit": 0.0}}, "anion's_vertical_detachment_energy": {"eV": {"ωB97M-V": 0.52, "PBE0-D3(BJ)": 0.36, "r²SCAN-D4": 0.4, "B2GP-PLYP-D3(BJ)": 0.25, "CCSD(T)": 0.42}, "agreement": "They agree on its sign, and span 0.27 eV (52% of ωB97M-V's).", "of_which_eV": {"spin–orbit": 0.0}}, "the_ion's_relaxation_from_the_neutral's_structure_in_ωB97M-V_eV": -0.14, "the_extra_electron's_orbital_in_the_relaxed_anion_in_ωB97M-V": {"percent_on": {"Mn 4s": 50, "Mn 3d": 29, "beyond the free atoms' filled and partly filled shells": 18}, "rms_radius_Å": 2.5, "without_that_electron_it_is_a": "sextet"}}, "breaking": {"a_threshold_is": "The least energy that an electron has to bring, for two parts at rest in their lowest forms. An ion can appear later than that, since no barrier or rate of breaking is calculated, and attachment happens only at the molecule's resonances, which aren't calculated either. A negative threshold means that the step gives out energy. To break a bond into neutrals or an ion pair, an electron usually has to excite the molecule first, which can take several eV more than the energy given. Only the breaks that are listed were calculated, and another, such as one within a ligand or the loss of H2 or HX, may need less.", "breaks": [{"parts": [{"species": "Mn(NH2)", "name": "amidomanganese", "spins": {"Mn(NH2)": "septet", "Mn(NH2)⁺": "sextet", "Mn(NH2)⁻": "sextet"}, "in_ωB97M-V_eV": {"adiabatic ionisation energy": 6.95, "adiabatic electron affinity": 1.0}}, {"species": "Cp", "name": "cyclopentadienyl radical", "spins": {"Cp": "doublet", "Cp⁺": "triplet", "Cp⁻": "singlet"}, "in_ωB97M-V_eV": {"adiabatic ionisation energy": 8.32, "adiabatic electron affinity": 1.78}}], "thresholds": [{"bond dissociation energy at 0 K": "MnCp(NH2) → Mn(NH2) + Cp", "eV": {"ωB97M-V": 3.49, "PBE0-D3(BJ)": 3.31, "r²SCAN-D4": 3.23, "B2GP-PLYP-D3(BJ)": 3.43, "CCSD(T)": 3.53}, "agreement": "They agree on its sign, and span 0.30 eV (9% of ωB97M-V's).", "of_which_eV": {"zero-point": -0.15, "spin–orbit": 0.0}}, {"dissociative ionisation": "e⁻ + MnCp(NH2) → Mn(NH2)⁺ + Cp + 2 e⁻", "eV": {"ωB97M-V": 10.44, "PBE0-D3(BJ)": 10.33, "r²SCAN-D4": 10.3, "B2GP-PLYP-D3(BJ)": 10.47, "CCSD(T)": 10.64}, "agreement": "They agree on its sign, and span 0.34 eV (3% of ωB97M-V's).", "of_which_eV": {"zero-point": -0.13, "spin–orbit": 0.0}, "dissociation_energy_of_MnCp(NH2)⁺_into_these_in_ωB97M-V_eV": 3.14}, {"dissociative ionisation": "e⁻ + MnCp(NH2) → Mn(NH2) + Cp⁺ + 2 e⁻", "eV": {"ωB97M-V": 11.8, "PBE0-D3(BJ)": 11.55, "r²SCAN-D4": 11.42, "B2GP-PLYP-D3(BJ)": 11.62, "CCSD(T)": 11.92}, "agreement": "They agree on its sign, and span 0.50 eV (4% of ωB97M-V's).", "of_which_eV": {"zero-point": -0.07, "spin–orbit": 0.0}, "dissociation_energy_of_MnCp(NH2)⁺_into_these_in_ωB97M-V_eV": 4.5}, {"dissociative attachment": "e⁻ + MnCp(NH2) → Mn(NH2)⁻ + Cp", "eV": {"ωB97M-V": 2.48, "PBE0-D3(BJ)": 2.59, "r²SCAN-D4": 2.57, "B2GP-PLYP-D3(BJ)": 2.59, "CCSD(T)": 2.61}, "agreement": "They agree on its sign, and span 0.13 eV (5% of ωB97M-V's).", "of_which_eV": {"zero-point": -0.18, "spin–orbit": 0.0}, "dissociation_energy_of_MnCp(NH2)⁻_into_these_in_ωB97M-V_eV": 2.73}, {"dissociative attachment": "e⁻ + MnCp(NH2) → Mn(NH2) + Cp⁻", "eV": {"ωB97M-V": 1.7, "PBE0-D3(BJ)": 1.58, "r²SCAN-D4": 1.54, "B2GP-PLYP-D3(BJ)": 1.6, "CCSD(T)": 1.71}, "agreement": "They agree on its sign, and span 0.17 eV (10% of ωB97M-V's).", "of_which_eV": {"zero-point": -0.14, "spin–orbit": 0.0}, "dissociation_energy_of_MnCp(NH2)⁻_into_these_in_ωB97M-V_eV": 1.95}, {"ion pair": "e⁻ + MnCp(NH2) → Mn(NH2)⁺ + Cp⁻ + e⁻", "eV": {"ωB97M-V": 8.65, "PBE0-D3(BJ)": 8.6, "r²SCAN-D4": 8.61, "B2GP-PLYP-D3(BJ)": 8.64, "CCSD(T)": 8.83}, "agreement": "They agree on its sign, and span 0.23 eV (3% of ωB97M-V's).", "of_which_eV": {"zero-point": -0.13, "spin–orbit": 0.0}}]}, {"parts": [{"species": "MnCp", "name": "(cyclopentadienyl)manganese", "spins": {"MnCp": "septet", "MnCp⁺": "sextet", "MnCp⁻": "sextet"}, "in_ωB97M-V_eV": {"adiabatic ionisation energy": 6.61, "adiabatic electron affinity": 0.77}}, {"species": "NH2", "name": "amino radical", "spins": {"NH2": "doublet", "NH2⁺": "triplet", "NH2⁻": "singlet"}, "in_ωB97M-V_eV": {"adiabatic ionisation energy": 11.11, "adiabatic electron affinity": 0.67}}], "thresholds": [{"bond dissociation energy at 0 K": "MnCp(NH2) → MnCp + NH2", "eV": {"ωB97M-V": 3.39, "PBE0-D3(BJ)": 3.17, "r²SCAN-D4": 3.08, "B2GP-PLYP-D3(BJ)": 3.24, "CCSD(T)": 3.3}, "agreement": "They agree on its sign, and span 0.31 eV (9% of ωB97M-V's).", "of_which_eV": {"zero-point": -0.12, "spin–orbit": 0.0}}, {"dissociative ionisation": "e⁻ + MnCp(NH2) → MnCp⁺ + NH2 + 2 e⁻", "eV": {"ωB97M-V": 10.0, "PBE0-D3(BJ)": 9.89, "r²SCAN-D4": 9.95, "B2GP-PLYP-D3(BJ)": 9.98, "CCSD(T)": 10.11}, "agreement": "They agree on its sign, and span 0.22 eV (2% of ωB97M-V's).", "of_which_eV": {"zero-point": -0.1, "spin–orbit": 0.0}, "dissociation_energy_of_MnCp(NH2)⁺_into_these_in_ωB97M-V_eV": 2.7}, {"dissociative ionisation": "e⁻ + MnCp(NH2) → MnCp + NH2⁺ + 2 e⁻", "eV": {"ωB97M-V": 14.5, "PBE0-D3(BJ)": 14.27, "r²SCAN-D4": 14.17, "B2GP-PLYP-D3(BJ)": 14.32, "CCSD(T)": 14.43}, "agreement": "They agree on its sign, and span 0.33 eV (2% of ωB97M-V's).", "of_which_eV": {"zero-point": -0.18, "spin–orbit": 0.0}, "dissociation_energy_of_MnCp(NH2)⁺_into_these_in_ωB97M-V_eV": 7.2}, {"dissociative attachment": "e⁻ + MnCp(NH2) → MnCp⁻ + NH2", "eV": {"ωB97M-V": 2.63, "PBE0-D3(BJ)": 2.65, "r²SCAN-D4": 2.78, "B2GP-PLYP-D3(BJ)": 2.48, "CCSD(T)": 2.67}, "agreement": "They agree on its sign, and span 0.30 eV (11% of ωB97M-V's).", "of_which_eV": {"zero-point": -0.14, "spin–orbit": 0.0}, "dissociation_energy_of_MnCp(NH2)⁻_into_these_in_ωB97M-V_eV": 2.88}, {"dissociative attachment": "e⁻ + MnCp(NH2) → MnCp + NH2⁻", "eV": {"ωB97M-V": 2.72, "PBE0-D3(BJ)": 2.63, "r²SCAN-D4": 2.55, "B2GP-PLYP-D3(BJ)": 2.6, "CCSD(T)": 2.58}, "agreement": "They agree on its sign, and span 0.17 eV (6% of ωB97M-V's).", "of_which_eV": {"zero-point": -0.13, "spin–orbit": 0.0}, "dissociation_energy_of_MnCp(NH2)⁻_into_these_in_ωB97M-V_eV": 2.97}, {"ion pair": "e⁻ + MnCp(NH2) → MnCp⁺ + NH2⁻ + e⁻", "eV": {"ωB97M-V": 9.33, "PBE0-D3(BJ)": 9.35, "r²SCAN-D4": 9.42, "B2GP-PLYP-D3(BJ)": 9.33, "CCSD(T)": 9.39}, "agreement": "They agree on its sign, and span 0.09 eV (1% of ωB97M-V's).", "of_which_eV": {"zero-point": -0.11, "spin–orbit": 0.0}}]}], "notes": ["In ωB97M-V the lowest dissociative ionisation here is e⁻ + MnCp(NH2) → MnCp⁺ + NH2 + 2 e⁻, at 10.00 eV. It's the lowest in the other methods too.", "In ωB97M-V the lowest dissociative attachment here is e⁻ + MnCp(NH2) → Mn(NH2) + Cp⁻, at 1.70 eV. It's the lowest in the other methods too."]}, "structures": [{"species": "MnCp(NH2)", "spin": "sextet", "⟨S²⟩_in_ωB97M-V": 8.76, "in_ωB97X-D3(BJ)": {"parts": [{"part": "Mn", "count": 1, "Hirshfeld_charge_e": 0.43, "Hirshfeld_spin": 4.6}, {"part": "Cp", "count": 1, "distances_Å": {"Mn–C": [2.365, 2.366, 2.367, 2.368, 2.371]}, "Hirshfeld_charge_e": -0.16, "Hirshfeld_spin": 0.25}, {"part": "NH2", "count": 1, "distances_Å": {"Mn–N": 1.901}, "Hirshfeld_charge_e": -0.27, "Hirshfeld_spin": 0.16}], "angles_degrees": {"Cp–Mn–N": [180]}, "zero_point_energy_eV": 2.918, "atoms_Å": "Mn 0.000 0.000 0.000; C -0.774 2.103 -0.773; C 0.318 2.342 0.108; C 1.488 1.778 -0.479; C 1.117 1.186 -1.718; C -0.282 1.383 -1.898; H -1.805 2.422 -0.616; H 0.273 2.882 1.054; H 2.495 1.810 -0.060; H 1.788 0.679 -2.413; H -0.869 1.062 -2.760; N -0.357 -1.642 0.890; H -0.123 -1.858 1.848; H -0.806 -2.449 0.484"}}, {"species": "MnCp(NH2)⁺", "spin": "quintet", "⟨S²⟩_in_ωB97M-V": 6.3, "spins_relaxed": ["singlet", "triplet", "quintet", "septet"], "starts_relaxed": {"by the learned potential": 70, "by DFT": 8}, "in_ωB97X-D3(BJ)": {"parts": [{"part": "Mn", "count": 1, "Hirshfeld_charge_e": 0.57, "Hirshfeld_spin": 4.15}, {"part": "Cp", "count": 1, "distances_Å": {"Mn–C": [2.224, 2.234, 2.257, 2.265, 2.267]}, "Hirshfeld_charge_e": 0.35, "Hirshfeld_spin": 0.07}, {"part": "NH2", "count": 1, "distances_Å": {"Mn–N": 1.825}, "Hirshfeld_charge_e": 0.08, "Hirshfeld_spin": -0.22}], "angles_degrees": {"Cp–Mn–N": [180]}, "zero_point_energy_eV": 2.969, "atoms_Å": "Mn 0.000 0.000 0.000; C -0.791 1.954 -0.707; C 0.312 2.236 0.176; C 1.467 1.670 -0.390; C 1.092 1.050 -1.642; C -0.289 1.272 -1.854; H -1.827 2.259 -0.546; H 0.249 2.774 1.123; H 2.473 1.688 0.033; H 1.773 0.533 -2.322; H -0.875 0.942 -2.713; N -0.341 -1.571 0.865; H -0.096 -1.790 1.828; H -0.815 -2.382 0.472"}}, {"species": "MnCp(NH2)⁻", "spin": "quintet", "⟨S²⟩_in_ωB97M-V": 6.41, "spins_relaxed": ["singlet", "triplet", "quintet", "septet"], "electronic_energies_of_other_low_spins_over_this_one_eV": {"septet": {"ωB97M-V": 0.48, "PBE0-D3(BJ)": 0.23, "r²SCAN-D4": 0.23, "B2GP-PLYP-D3(BJ)": 0.14}}, "starts_relaxed": {"by the learned potential": 52, "by DFT": 7}, "in_ωB97X-D3(BJ)": {"parts": [{"part": "Mn", "count": 1, "Hirshfeld_charge_e": -0.01, "Hirshfeld_spin": 3.95}, {"part": "Cp", "count": 1, "distances_Å": {"Mn–C": [2.451, 2.451, 2.588, 2.588, 2.673]}, "Hirshfeld_charge_e": -0.58, "Hirshfeld_spin": 0.04}, {"part": "NH2", "count": 1, "distances_Å": {"Mn–N": 1.94}, "Hirshfeld_charge_e": -0.42, "Hirshfeld_spin": 0.01}], "angles_degrees": {"Cp–Mn–N": [155]}, "zero_point_energy_eV": 2.867, "atoms_Å": "Mn 0.000 0.000 0.000; C 0.786 2.220 1.073; C 1.458 2.233 -0.177; C 0.481 2.239 -1.205; C -0.804 2.238 -0.592; C -0.615 2.227 0.819; H 1.259 2.196 2.057; H 2.540 2.193 -0.322; H 0.678 2.231 -2.280; H -1.763 2.259 -1.112; H -1.404 2.237 1.573; N 0.606 -1.840 -0.105; H 0.192 -2.380 -0.861; H 0.453 -2.384 0.741"}}], "notes_on_the_results": {"doubts": ["In the reference determinant of CCSD(T), MnCp(NH2)⁺ is a mixture of spins (⟨S²⟩ is 6.53, against 6.00 for a pure quintet), which makes CCSD(T) and B2GP-PLYP-D3(BJ) less sure.", "In the reference determinant of CCSD(T), MnCp(NH2)⁻ is a mixture of spins (⟨S²⟩ is 6.74, against 6.00 for a pure quintet), which makes CCSD(T) and B2GP-PLYP-D3(BJ) less sure.", "The quintet of Mn(NH2) lies too close to its septet to be sure of its spin.", "In the reference determinant of CCSD(T), MnCp(NH2)⁺ at the neutral's structure is a mixture of spins (⟨S²⟩ is 6.70, against 6.00 for a pure quintet), which makes CCSD(T) and B2GP-PLYP-D3(BJ) less sure.", "In the reference determinant of CCSD(T), MnCp(NH2)⁻ at the neutral's structure is a mixture of spins (⟨S²⟩ is 6.90, against 6.00 for a pure quintet), which makes CCSD(T) and B2GP-PLYP-D3(BJ) less sure.", "In B2GP-PLYP-D3(BJ), MnCp(NH2)⁻ at the neutral's structure slid away from the electronic state that it started in."]}, "run_times": ["ωB97X-D3(BJ) relaxations of a neutral species, with its vibrations, and its single points in four functionals and with spin–orbit coupling, and its ions at that structure, its Hartree–Fock orbitals and its dipole in small fields, in PySCF, 2 runs (11 to 14 atoms): 854 to 981 s each on 8 vCPUs (AMD EPYC).", "CCSD(T) in a quadruple-zeta basis, in PySCF, 6 runs (14 atoms): 1,874 to 4,592 s each on 32 vCPUs (AMD EPYC, Intel Xeon).", "search over the ions' shapes, conformers and spins, with the learned potential OrbMol-v2, 5 runs (3 to 14 atoms): 16 to 138 s each on 4 vCPUs (AMD EPYC).", "ωB97X-D3(BJ) relaxations of a cation, with its vibrations, and its single points in four functionals and with spin–orbit coupling, in PySCF, 2 runs (11 to 14 atoms): 729 to 1,201 s each on 8 vCPUs (AMD EPYC, Intel Xeon).", "ωB97X-D3(BJ) relaxations of an anion, with its vibrations, and its single points in four functionals and with spin–orbit coupling, in PySCF, 2 runs (11 to 14 atoms): 1,344 to 1,538 s each on 8 vCPUs (AMD EPYC).", "search over shapes, conformers and spins, with the learned potential OrbMol-v2 (4 atoms): 19 s on 4 vCPUs (AMD EPYC).", "ωB97X-D3(BJ) relaxations of a neutral species, with its vibrations, and its single points in four functionals and with spin–orbit coupling, and its ions at that structure, its Hartree–Fock orbitals and its dipole in small fields, in PySCF, 3 runs (3 to 10 atoms): 36 to 519 s each on 4 vCPUs (AMD EPYC).", "CCSD(T) in a quadruple-zeta basis, in PySCF, 6 runs (4 to 10 atoms): 46 to 487 s each on 8 vCPUs (AMD EPYC, Intel Xeon).", "ωB97X-D3(BJ) relaxations of a cation, with its vibrations, and its single points in four functionals and with spin–orbit coupling, in PySCF, 3 runs (3 to 10 atoms): 22 to 537 s each on 4 vCPUs (AMD EPYC).", "ωB97X-D3(BJ) relaxations of an anion, with its vibrations, and its single points in four functionals and with spin–orbit coupling, in PySCF, 3 runs (3 to 10 atoms): 26 to 441 s each on 4 vCPUs (AMD EPYC).", "CCSD(T) in a quadruple-zeta basis, in PySCF, 6 runs (11 atoms): 1,083 to 2,750 s each on 16 vCPUs (AMD EPYC).", "CCSD(T) in a quadruple-zeta basis, in PySCF, 3 runs (3 atoms): 9 to 10 s each on 4 vCPUs (AMD EPYC)."]}